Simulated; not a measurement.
{"step": "SiF* + H* → HF* + Si*", "face": "Ti₅Si₃(0001)", "about": "Part of a network of reactions for the thermal atomic layer deposition of Ti5Si3 on itself. The slab was cut from the crystal at rev-vdW-DF2's lattice (a = 7.444, c = 5.105 Å), and is 7.7 Å thick, with its lowest 53% of atoms held and Si and Ti outermost. In rev-vdW-DF2 it had the lowest surface energy of 13 endings of 3 low-index faces that aren't polar, each in its smallest cell, at chemical potentials midway between those of the film's equilibria with its two neighbouring solids. It's a magnet in rev-vdW-DF2, with up to 0.3 μB on an atom, and the learned potentials that proposed its structures take no spin. In rev-vdW-DF2's tests of this slab with Cl, CO and an adatom, a finer k-mesh than the energies' moved an energy of adsorption by up to 0.005 eV (0.2%), and more held layers by 0.08 eV (3.8%), where the percentages are of those energies' mean size. The moments lie in the slab's held underside, and the calculated crystal has none. They vary by a few μB a cell with the method and the k-mesh, at little cost in energy. r²SCAN+rVV10 would make the clean slab a stronger magnet, and 10 meV an atom lower than without spin, but that state isn't used.", "method": "Plane-wave PAW DFT in our DFT code. rev-vdW-DF2 made the structures and vibrations, from starts that learned potentials proposed, and r²SCAN+rVV10, optB88-vdW and RPBE are single points on those structures. optB88-vdW is close kin to rev-vdW-DF2, so their agreement shows little, and RPBE has no dispersion, so it binds large fragments too weakly. A star marks what is adsorbed. Each fragment is alone in its cell on a clean face, where a film that grows is crowded and rough. Energies are electronic, with no zero-point energy unless they say so. The slab is Ti54Si36, with its lowest 48 atoms held, in a cell of 1.44 nm² by 25 Å, with a dipole correction. Its k-mesh is 2×2 shifted for structures and 3×3 shifted for energies, which are extrapolated from a Gaussian smearing of 0.2 eV. Each energy had a search for lower electronic states. rev-vdW-DF2's also tested for a magnet, and the other methods have spin only where it found one. Reactants and products are each at their lowest found, and apart, from runs that aren't among those timed here.", "search": "The learned potential PET-MAD began 36 scans and 80 guesses with the bonds half made, and refined the lowest.", "known_errors": ["Against 9 binding energies of H, O and small molecules on Ru, Rh and Ir, derived from measurements, the mean absolute error was 0.33 eV (29% of the mean size) in rev-vdW-DF2, 0.49 (43%) in r²SCAN+rVV10, 0.33 (29%) in optB88-vdW and 0.29 (25%) in RPBE. In rev-vdW-DF2, all of them were too strong. RPBE's error is mostly that of NH₃ and two alkanes, which it binds too weakly or not at all. In rev-vdW-DF2, 7 differences between them of over 0.2 eV (0.61 on average) were 25% off, and 100% had the right sign. So rev-vdW-DF2 missed our pass mark (0.2 eV and 25%, with differences under 50% off and 85% right in sign). Trends between faces are barely tested. No measured case had a halogen, a precursor or a large ligand, or was on Mo or a compound.", "A random 162 steps were searched again on PET-MAD alone, about three times as hard and from another seed. In rev-vdW-DF2 its top was over 0.1 eV lower (about 14% of a typical barrier) in 24, and that much higher in 11. Only 10 of the lower ones were converged saddles that lead to the products, and those were at most 0.5 eV lower.", "As a test of the program alone, VASP made r²SCAN+rVV10 single points on the same structures for 1099 steps of smaller fragments without spin. Its barriers differed from our DFT code's by a mean 0.004 eV (0.6% of their mean size), and by at most 0.03."], "outcome": "Its barrier is unknown, which doesn't show that the step is slow. The search with the potential found no path from these reactants to these products.", "reaction_energy_eV": {"rev-vdW-DF2": 2.15, "r²SCAN+rVV10": 2.27, "optB88-vdW": 2.19, "RPBE": 2.12, "range": "0.15 eV, 7% of their mean size (0.12 eV without RPBE)", "signs": "agree"}, "doubts": ["Some of these results are doubtful; see the notes after them."], "notes_on_the_results": {"doubts": ["SiF* has no spin in r²SCAN+rVV10, which would make the slab a stronger magnet. Its energy includes rev-vdW-DF2's change with spin less the clean slab's, of -0.02 eV.", "SiF* had the program's warning on its electronic state: unconfirmed state.", "H* has no spin in r²SCAN+rVV10, which would make the slab a stronger magnet. Its energy includes rev-vdW-DF2's change with spin less the clean slab's, of -0.03 eV.", "H* had the program's warning on its electronic state: changed order, unconfirmed state.", "HF* has no spin in r²SCAN+rVV10, which would make the slab a stronger magnet. Its energy includes rev-vdW-DF2's change with spin less the clean slab's, of -0.01 eV.", "HF* had the program's warning on its electronic state: unconfirmed state.", "Si* has no spin in r²SCAN+rVV10, which would make the slab a stronger magnet. Its energy includes rev-vdW-DF2's change with spin less the clean slab's, of -0.01 eV.", "Si* had the program's warning on its electronic state: unconfirmed state."]}, "run_times": ["a search for a fragment's poses with the learned potential PET-MAD (92 atoms): 260 s on 16 vCPUs (Intel Xeon).", "a search for a step's saddles with the learned potential PET-MAD (93 atoms): 3,379 s on 16 vCPUs (Intel Xeon)."]}